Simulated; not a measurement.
{"formula": "LiNbOsGe", "space_group": "F-43m", "property": "spin–orbit splittings at the band edges", "method": {"name": "r²SCAN with spin–orbit coupling", "program": "dft", "known_error": "In our tests on 11 semiconductors with no atom heavier than tellurium, r²SCAN's split-off energies were typically 5% under the measured ones (in Carrier and Wei, arXiv:cond-mat/0403409), while its gaps are usually too narrow, and its spin splittings have had only one test against measurement (Sakano et al., arXiv:1205.3005)."}, "notes": ["The bands, and so the gap, were made self-consistent with spin–orbit coupling, with no atom moved.", "Coordinates of k are in the reciprocal axes of the conventional cell.", "The remaining notes are on the crystal's structure and ground state.", "In an intermetallic compound, boride, carbide or silicide of a transition metal, the gap in r²SCAN can be too wide as well as too narrow."], "caution": "Some of these results are doubtful; see the notes after them.", "values": {"r²SCAN_gap_without_the_coupling_eV": 0.49, "r²SCAN_gap_with_the_coupling_eV": 0.45, "valence_top_at": "near k = (0.49, 0.49, 0.49)", "conduction_bottom_at": "X", "valence_spin_splitting_meV": 15, "valence_spin_splitting_coefficient_α_eV_Å": 0.31, "conduction_spin_splitting_meV": 0, "conduction_spin_splitting_coefficient_α_eV_Å": "under 0.05"}, "structure": {"cell": {"a": 6.117}, "sites": [["Li", "4a", 0, 0, 0], ["Nb", "4c", 0.25, 0.25, 0.25], ["Os", "4b", 0.5, 0.5, 0.5], ["Ge", "4d", 0.75, 0.75, 0.75]], "relaxed_in": "r²SCAN", "starting_structure": "a calculated one from the Alexandria database"}, "ground_state": {"method": "r²SCAN", "program": "dft", "energy_above_hull_meV_per_atom": 0, "magnetic_order": "none"}, "notes_on_the_results": {"notes": ["r²SCAN's gap with the coupling, 0.45 eV, is well under HSE06's with spin–orbit coupling, 0.85, which can make the spin splittings many times too large.", "Without the coupling, neither edge is a threefold level that lies clear of the other bands, so no split-off energy is given.", "Spins at the valence edge: the band's two branches lie 15 meV apart. The edge lies 0.025 Å⁻¹ from L, where time reversal makes them meet, and 2.1 meV higher than the band there. Near L they part by 2αk, with a linear coefficient α of 0.31 eV Å along [1 1 1] and next to nothing across it. The two branches carry next to no spin.", "Spins at the conduction edge: the band's two branches lie within 1 meV of each other. Near X they have no splitting that is linear in k, or one with a coefficient under 0.05 eV Å. The fit gives about 0.039, which is too small to be resolved here."]}, "run_times": {"this_property": ["r²SCAN+SOC single point with band energies (4 atoms, 7×7×7 k-mesh, with a search for the band edges over many further k-points): 13 s on 4 vCPUs (Intel Xeon)."]}}